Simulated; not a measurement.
{"material": "amorphous Ta₀.₇Al₀.₃O₂.₂ on Si", "family": "amorphous insulators on silicon, germanium and other cubic channels", "design": {"channel": "Si", "host": "Ta", "guest": "Al", "share": 0.3, "nitrogen": 0}, "what": "one cell of amorphous Ta₀.₇Al₀.₃O₂.₂", "formula": "Al9Ta21O66", "method": "Quenched from the melt with the learned potential PET-MAD, which also gave the vibrations, and relaxed with its cell in r²SCAN (our DFT code). The gap with vibrations is from one snapshot, so its difference from the gap at rest is noisy. A gap is at Γ. It passes over one filled level for every 20 anions, and up to as many empty ones that are spread over fewer than ten atoms. The optical permittivity is from r²SCAN in VASP.", "check_against_measurements": {"summary": "This method failed its check, against internal photoemission from one group on 12 channels and photoemission from seven groups on silicon. Between channels, a change in the insulator's conduction edge over the channel's valence edge was 0.68 eV off (root mean square), where 0.5 was allowed and predicting no change gives 0.70. A change of insulator was 0.69 eV off for electrons, against 0.64, and 0.87 for holes, against 0.92. Without silica, both were about twice as far off as predicting no change. Against internal photoemission, the conduction edges of insulators other than silica lay 0.5 eV too low on silicon, on average, and 0.5 eV too high on germanium. Barriers for holes were 0.7 eV too high on average, and Al₂O₃'s and HfO₂'s on silicon 0.9 to 2.3 eV too high. Nine of the alloy channels weren't compared, SiGe among them. The channel's gap, which the barrier for electrons subtracts, is unchecked, as are the density, the permittivity and the bonds.", "properties": {}}, "caveats": ["By our own rule, a cell is partly crystallised if its cations' strongest Bragg peak is over half a perfect crystal's. Glassy ones have 0.15 to 0.4 of it, and some lie between.", "The hybrid's gaps of these glasses can miss those of real films by about 2 eV either way. Silica's is 9.9 eV against a measured 8.9 (Afanas'ev and Stesmans, 2000)."], "quench_ps": 14.1, "partly_crystallised": false, "density_g_cm3": 5.823, "optical_permittivity_zz": 3.214, "gap_ev": {"r2scan": 4.145, "hse06": 5.241, "dielectric_dependent_pbe0": 6.595, "dielectric_dependent_pbe0_with_vibrations": 6.197}, "cations": {"Al": {"anions_around": 4.111, "median_bond_angstrom": 1.776}, "Ta": {"anions_around": 5.429, "median_bond_angstrom": 1.931}}, "largest_force_left_ev_angstrom": 0.053, "structure_from_learned_potential": {"lattice_angstrom": [[11.351, 0.0, 0.0], [0.0, 11.351, 0.0], [0.0, 0.0, 11.351]], "sites_fractional": [["Ta", 0.3308, 0.3933, 0.6782], ["Al", 0.0221, 0.0333, 0.0769], ["O", 0.4923, 0.4156, 0.5792], ["Al", 0.6211, 0.1804, 0.0445], ["O", 0.4978, 0.0312, 0.7307], ["O", 0.4856, 0.6472, 0.5711], ["O", 0.5529, 0.3729, 0.3566], ["Ta", 0.0654, 0.5038, 0.5672], ["O", 0.7558, 0.4935, 0.9678], ["O", 0.7017, 0.8877, 0.8717], ["O", 0.9853, 0.4808, 0.7102], ["O", 0.3029, 0.1005, 0.8755], ["Ta", 0.0505, 0.3131, 0.7526], ["O", 0.6355, 0.6699, 0.1214], ["O", 0.4598, 0.2751, 0.7459], ["O", 0.8349, 0.7615, 0.4571], ["O", 0.7643, 0.0067, 0.4532], ["O", 0.0833, 0.913, 0.402], ["O", 0.6572, 0.2311, 0.5486], ["O", 0.9442, 0.1045, 0.1943], ["Al", 0.0862, 0.0349, 0.6522], ["O", 0.8779, 0.8323, 0.7178], ["Ta", 0.4338, 0.3463, 0.2135], ["O", 0.005, 0.6975, 0.2835], ["Ta", 0.9322, 0.2229, 0.3079], ["O", 0.0918, 0.2059, 0.3648], ["Ta", 0.2589, 0.8837, 0.4526], ["O", 0.9367, 0.9845, 0.9535], ["O", 0.3874, 0.5479, 0.3879], ["O", 0.338, 0.2698, 0.0962], ["Al", 0.4438, 0.9933, 0.2943], ["Ta", 0.3082, 0.622, 0.2685], ["Ta", 0.815, 0.15, 0.5962], ["Ta", 0.239, 0.183, 0.4356], ["O", 0.1548, 0.1032, 0.0619], ["O", 0.3926, 0.0154, 0.1471], ["O", 0.406, 0.7304, 0.1966], ["Ta", 0.0007, 0.5313, 0.2429], ["O", 0.813, 0.5821, 0.2569], ["O", 0.2102, 0.3593, 0.7881], ["O", 0.8269, 0.7564, 0.0232], ["Ta", 0.7071, 0.0157, 0.2721], ["Ta", 0.382, 0.6888, 0.6945], ["Ta", 0.3165, 0.1162, 0.0408], ["O", 0.1129, 0.9086, 0.7325], ["O", 0.1655, 0.5366, 0.2245], ["O", 0.8289, 0.9002, 0.2552], ["Ta", 0.8104, 0.8841, 0.5658], ["O", 0.2896, 0.7993, 0.5926], ["O", 0.5007, 0.1381, 0.962], ["O", 0.6568, 0.8274, 0.6047], ["O", 0.2359, 0.5047, 0.5863], ["O", 0.8602, 0.2486, 0.7175], ["Ta", 0.7932, 0.3607, 0.8697], ["Ta", 0.8697, 0.8509, 0.8926], ["O", 0.9919, 0.5076, 0.4199], ["O", 0.397, 0.4956, 0.1694], ["O", 0.3304, 0.2786, 0.3327], ["O", 0.2354, 0.6916, 0.7903], ["O", 0.7543, 0.1934, 0.3083], ["O", 0.9593, 0.3432, 0.8937], ["Al", 0.5555, 0.7462, 0.2289], ["O", 0.9979, 0.7371, 0.88], ["Ta", 0.0913, 0.7509, 0.7448], ["Ta", 0.9897, 0.8558, 0.2815], ["O", 0.5704, 0.2895, 0.1411], ["O", 0.301, 0.0485, 0.3579], ["O", 0.6929, 0.066, 0.1197], ["O", 0.8922, 0.2291, 0.4741], ["O", 0.3026, 0.2652, 0.5674], ["O", 0.554, 0.1027, 0.3399], ["O", 0.9519, 0.5598, 0.0889], ["O", 0.0562, 0.6756, 0.6021], ["O", 0.5835, 0.8995, 0.2553], ["O", 0.6846, 0.3893, 0.7495], ["Ta", 0.5431, 0.5307, 0.4638], ["Al", 0.757, 0.6393, 0.3923], ["Al", 0.584, 0.3207, 0.6595], ["O", 0.7281, 0.0236, 0.6789], ["O", 0.605, 0.6667, 0.3542], ["O", 0.2313, 0.7415, 0.3605], ["O", 0.0767, 0.1533, 0.7466], ["O", 0.4851, 0.788, 0.774], ["O", 0.2005, 0.0419, 0.5469], ["O", 0.4136, 0.8805, 0.4031], ["Ta", 0.7832, 0.6097, 0.0853], ["Al", 0.4393, 0.1403, 0.821], ["O", 0.9382, 0.0219, 0.5936], ["Al", 0.624, 0.2363, 0.3893], ["O", 0.3965, 0.5316, 0.754], ["Ta", 0.6034, 0.91, 0.741], ["O", 0.7069, 0.529, 0.4898], ["O", 0.9472, 0.3651, 0.2337], ["O", 0.7295, 0.2413, 0.9519], ["O", 0.0593, 0.8974, 0.1435], ["O", 0.0764, 0.3324, 0.5829]]}, "structure_after_r2scan": {"lattice_angstrom": [[11.359, 0.069, -0.163], [0.069, 11.234, -0.21], [-0.163, -0.21, 11.4]], "sites_fractional": [["Ta", 0.3337, 0.4019, 0.6821], ["Al", 0.0271, 0.0222, 0.0839], ["O", 0.4928, 0.4181, 0.5812], ["Al", 0.6233, 0.1722, 0.0421], ["O", 0.497, 0.0421, 0.7174], ["O", 0.4876, 0.651, 0.5751], ["O", 0.5509, 0.3714, 0.3578], ["Ta", 0.0659, 0.5058, 0.5682], ["O", 0.7499, 0.4826, 0.9748], ["O", 0.7024, 0.8984, 0.8685], ["O", 0.9944, 0.4928, 0.7155], ["O", 0.3008, 0.1001, 0.8678], ["Ta", 0.0563, 0.3248, 0.7589], ["O", 0.6343, 0.6695, 0.1223], ["O", 0.459, 0.2811, 0.7486], ["O", 0.8312, 0.7568, 0.4596], ["O", 0.7642, 0.0052, 0.4538], ["O", 0.083, 0.9188, 0.4017], ["O", 0.6575, 0.2323, 0.5481], ["O", 0.9512, 0.0908, 0.2053], ["Al", 0.091, 0.0415, 0.6509], ["O", 0.8814, 0.8344, 0.7189], ["Ta", 0.4326, 0.3396, 0.2126], ["O", 0.003, 0.6942, 0.2928], ["Ta", 0.9307, 0.2216, 0.3096], ["O", 0.0918, 0.2173, 0.3668], ["Ta", 0.2617, 0.8882, 0.4498], ["O", 0.9329, 0.9854, 0.9623], ["O", 0.3855, 0.5526, 0.3883], ["O", 0.3331, 0.2636, 0.0924], ["Al", 0.4426, 0.9913, 0.2928], ["Ta", 0.3059, 0.6193, 0.2653], ["Ta", 0.818, 0.1522, 0.5941], ["Ta", 0.2405, 0.1871, 0.4341], ["O", 0.1582, 0.0888, 0.0604], ["O", 0.3954, 0.0123, 0.1439], ["O", 0.4016, 0.7258, 0.1944], ["Ta", 0.998, 0.5265, 0.2446], ["O", 0.8109, 0.5779, 0.2567], ["O", 0.2178, 0.3688, 0.7927], ["O", 0.8203, 0.7494, 0.013], ["Ta", 0.7052, 0.0103, 0.2713], ["Ta", 0.3829, 0.6992, 0.6951], ["Ta", 0.3173, 0.1078, 0.0341], ["O", 0.1155, 0.9143, 0.7282], ["O", 0.1622, 0.5293, 0.2274], ["O", 0.8269, 0.8916, 0.2559], ["Ta", 0.8106, 0.884, 0.5669], ["O", 0.2945, 0.8058, 0.5886], ["O", 0.5015, 0.1306, 0.9567], ["O", 0.6577, 0.8297, 0.6038], ["O", 0.2361, 0.5093, 0.5873], ["O", 0.8628, 0.2536, 0.7185], ["Ta", 0.7931, 0.3492, 0.8734], ["Ta", 0.8679, 0.8505, 0.8951], ["O", 0.9899, 0.5004, 0.42], ["O", 0.3953, 0.4894, 0.1691], ["O", 0.3305, 0.2763, 0.3302], ["O", 0.2355, 0.7013, 0.7843], ["O", 0.7526, 0.1892, 0.3088], ["O", 0.9609, 0.3514, 0.8967], ["Al", 0.5509, 0.7406, 0.2303], ["O", 0.0038, 0.7449, 0.8824], ["Ta", 0.0868, 0.7576, 0.7434], ["Ta", 0.9905, 0.854, 0.281], ["O", 0.5683, 0.2809, 0.141], ["O", 0.2988, 0.0472, 0.3545], ["O", 0.691, 0.0565, 0.1194], ["O", 0.893, 0.2291, 0.4746], ["O", 0.3063, 0.2715, 0.5656], ["O", 0.5526, 0.1023, 0.3389], ["O", 0.9502, 0.5591, 0.0916], ["O", 0.0527, 0.6801, 0.5975], ["O", 0.5809, 0.8952, 0.255], ["O", 0.6822, 0.3853, 0.7561], ["Ta", 0.542, 0.5311, 0.4671], ["Al", 0.754, 0.6335, 0.3917], ["Al", 0.5814, 0.3195, 0.6606], ["O", 0.7309, 0.03, 0.6776], ["O", 0.6011, 0.6613, 0.3541], ["O", 0.2293, 0.7463, 0.3537], ["O", 0.0817, 0.163, 0.7473], ["O", 0.4859, 0.8024, 0.7739], ["O", 0.2028, 0.049, 0.5458], ["O", 0.4157, 0.881, 0.4007], ["Ta", 0.7806, 0.6073, 0.085], ["Al", 0.4354, 0.144, 0.8173], ["O", 0.9406, 0.0238, 0.5948], ["Al", 0.6243, 0.2354, 0.39], ["O", 0.402, 0.5417, 0.7559], ["Ta", 0.605, 0.9208, 0.7363], ["O", 0.7067, 0.5274, 0.49], ["O", 0.9398, 0.359, 0.2291], ["O", 0.7334, 0.228, 0.9527], ["O", 0.0607, 0.8826, 0.1431], ["O", 0.076, 0.3344, 0.5887]]}, "run_times": ["r²SCAN and HSE06 on the channel's crystal in our DFT code (8 atoms): 26 s on 16 vCPUs (Intel Xeon).", "melt, quench and vibrations of the glass with PET-MAD, 6 runs (96 atoms): 1,826 to 2,094 s each on 4 vCPUs (AMD EPYC).", "r²SCAN relaxation of the glass in our DFT code, 6 runs (96 atoms): 164 to 780 s each on 16 vCPUs (AMD EPYC).", "levels of the glass in our DFT code, once with HSE06 and twice with dielectric-dependent PBE0, 6 runs (96 atoms): 174 to 640 s each on 16 vCPUs (AMD EPYC, Intel Xeon).", "melt and quench of the insulator on the channel with PET-MAD, 10 runs (219 atoms): 446 to 1,293 s each on 16 vCPUs (AMD EPYC, Intel Xeon).", "r²SCAN relaxation of the stack in our DFT code, 10 runs (219 atoms): 100 to 221 s each on 16 vCPUs (AMD EPYC, Intel Xeon)."]}